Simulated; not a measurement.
{"formula": "NaAgCaCl4", "space_group": "Imma", "property": "refractive index and optical absorption", "method": {"name": "r²SCAN+rVV10 by independent particles, moved to HSE06's gap, without excitons, local fields, phonons or spin–orbit coupling", "program": "dft", "known_error": "In our tests on 54 crystals with direct gaps over 1.2 eV, it missed the refractive index measured below the gap by 3% on average, while Abbe numbers were about a quarter too high, and absorption near the edge was often only half the measured."}, "notes": ["The onsets rest on HSE06's gap, which is too narrow in such halides, and leave out excitons, which lower a real edge and so take back part of that error. In our tests on five, that gap lay from 1.5 eV under the measured edge of absorption to 0.3 above it.", "The remaining notes are on the crystal's structure and ground state.", "r²SCAN+rVV10 puts Cu's and Ag's filled d levels too high, so such a compound's gap is typically 1 to 2 eV too narrow, and can close."], "caution": "Some of these results are doubtful; see the notes after them.", "structure": {"cell": {"a": 7.786, "b": 8.2, "c": 11.23}, "sites": [["Na", "4c", 0.25, 0.25, 0.25], ["Ag", "4e", 0, 0.25, 0.6462], ["Ca", "4a", 0, 0, 0], ["Cl", "8h", 0, 0.0173, 0.2399], ["Cl", "8i", 0.2355, 0.25, 0.0013]], "relaxed_in": "r²SCAN+rVV10", "starting_structure": "a calculated one from the Alexandria database"}, "values": {"refractive_index_at_long_wavelengths": 1.69, "electronic_permittivity": 2.85, "refractive_index_at_589_nm": 1.71, "refractive_index_at_589_nm_by_polarisation": {"along a": 1.7, "along b": 1.72, "along c": 1.72}, "birefringence_at_long_wavelengths": 0.021, "birefringence_at_589_nm": 0.022, "abbe_number": 42, "onset_of_direct_absorption_at_1_per_μm_eV": 5.0, "onset_above_band_gap_eV": 0.07, "onset_of_direct_absorption_at_10_per_μm_eV": 6.15, "direct_absorption_at_589_nm_per_μm": 0, "efficiency_of_an_ideal_solar_cell_0.5_μm_thick_by_direct_absorption_percent": 0.0}, "ground_state": {"method": "r²SCAN+rVV10", "program": "dft", "energy_above_hull_meV_per_atom": 32, "magnetic_order": "none"}, "notes_on_the_results": {"notes": ["Every transition is moved up by 1.08 eV, which makes the least direct gap 4.93 eV, as in HSE06. That is also its band gap.", "The transition across r²SCAN+rVV10's least direct gap, at Γ, is weak: its Kane energy 2|p|²/m is 0.95 eV, as a mean over polarisations (0.00 along a, 0.00 along b and 2.9 along c). The first transition at that point whose mean Kane energy is 1 eV or more lies 0.07 eV higher.", "Some polarisation reaches 1 per μm at 4.96 eV, and at 5.05 eV all of them do, a spread of 0.09 eV. By axis, it is first reached at 5.05 eV along a, 5.00 eV along b and 4.96 eV along c.", "Up to 12 eV, the mean ε₂, smoothed by 0.1 eV, has peaks of 1.6 at 6.7 eV and 3.9 at 9.4 eV.", "Spin–orbit coupling, which is left out, narrows the band gap by 0.07 eV, and may move the onsets by as much."]}, "run_times": {"this_property": ["HSE06 single point with band energies (14 atoms, 16 k-points, bands at 4 k-points): 19 s on 16 vCPUs (AMD EPYC).", "r²SCAN+rVV10 single point with independent-particle optics (14 atoms, 48 k-points, 142 bands, k·p interpolation between the k-points): 82 s on 4 vCPUs (AMD EPYC).", "r²SCAN+rVV10 single point with independent-particle optics (14 atoms, 48 k-points, 1 k-point for the optics, 43 empty bands): 32 s on 4 vCPUs (AMD EPYC).", "Together these used 13 vCPU-minutes."]}}